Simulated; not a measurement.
{"material": "amorphous Hf₄₄Zr₃₈Y₁₈ oxide", "nominal_atomic_percent": {"Hf": 15.12, "O": 65.64, "Y": 6.19, "Zr": 13.06}, "how_its_cells_were_made": "The learned potential PET-MAD-S 1.6 cooled 6 melts of about 99 atoms (starting temperature 4000 to 4500 K) at 95 to 290 K/ps, with its pressure corrected to DFT's, to 45% of their starting temperature, and then to 300 K in a few ps. VASP, in r²SCAN+rVV10 without spin, then relaxed each glass's atoms and volume at 0 K. Springs kept the hot anions from pairing. So fast a quench leaves more disorder than a real glass has, and the composition may really crystallise or unmix.", "cells": 6, "density": {"method": "The volume that VASP's r²SCAN+rVV10 gave after the learned potential's quench.", "known_error": "It was 4% from the measured density (root mean square) in 45 oxide glasses and dense films.", "g_per_cm3": 7.23}, "thermal_conductivity": {"method": "Calculated by the harmonic theory of Allen and Feldman, in r²SCAN+rVV10 without spin, by our plane-wave PAW DFT code. That relaxed each cell's atoms again at its volume, to 0.003 eV/Å, and found its force constants by perturbation theory, at 500 eV and Γ. They were interpolated to 4×4×4 wavevectors, with the long-ranged forces of the Born charges. A mode's diffusivity sums its couplings to the others by the heat flux, and we gave that sum's delta function a Gaussian's standard deviation of 1.1 meV, which is four spacings of the lower half of the modes. The modes have Bose–Einstein statistics, and the structure is frozen at every temperature. Anharmonicity, the long free paths of sound waves, any electrons' heat and a film's interfaces are left out.", "known_error": "It usually reads low, and it failed its check on films. For about 55 bulk oxide glasses at room temperature, it gave a median 0.8 of the measured value, and 0.65 to 1.1 for eight in ten. About a quarter of those were measured as diffusivities, which we multiplied by our own heat capacities. For 19 oxide and nitride films the median was 0.8 too, but that range was 0.5 to 1.6, and it predicted the changes between one laboratory's films no better than assuming none. In–Zn and In–Ga–Zn oxides read 0.45 to 0.75, and no oxide of Hf or Zr could be checked. Other temperatures are nearly unchecked, and the cold values can be much lower still, as Si₃N₄'s was at 100 K.", "numerical_tests": "In tests on three to fourteen oxide cells each, other k-points, a higher cutoff or HSE06 moved the value at 300 K by under 2%. Twice the atoms moved Al₂O₃'s by 2%, and SiO₂'s by −1 ± 8%. VASP's force constants, with our own sum, agreed within 3% in two cells.", "at_300_k_w_per_m_k": 0.905, "its_standard_error_over_the_cells": 0.01, "by_cell_at_300_k_w_per_m_k": {"1": 0.867, "2": 0.935, "3": 0.917, "4": 0.896, "5": 0.925, "6": 0.89}, "thermal_diffusivity_at_300_k_mm2_per_s": 0.36, "by_temperature_w_per_m_k": {"100 K": 0.437, "150 K": 0.618, "200 K": 0.749, "250 K": 0.841, "300 K": 0.905, "400 K": 0.984, "500 K": 1.03, "600 K": 1.05}}, "minimum_thermal_conductivity": {"method": "Cahill and Pohl's formula, for comparison, with the speeds of sound from Voigt's averages of VASP's r²SCAN+rVV10 elastic constants. For those a learned potential proposed how the ions follow a strain.", "known_error": "For about 75 oxides and nitrides, the value at 300 K was a median 1.0 times the measured one, and 0.7 to 1.6 for eight in ten. Such cells' Young's moduli average about a fifth under the measured ones, so the speeds are probably a tenth low.", "longitudinal_and_transverse_speeds_km_per_s": [5.31, 2.76], "at_300_k_w_per_m_k": 0.98, "at_high_temperature_w_per_m_k": 1.1}, "thermodynamics": {"method": "Our harmonic sums over the same r²SCAN+rVV10 modes of our DFT code, at constant volume.", "known_error": "They weren't checked against measurements. They leave out anharmonicity, expansion, the glass transition and the configurational entropy.", "heat_capacity_j_per_g_k": {"100 K": 0.142, "150 K": 0.217, "200 K": 0.275, "250 K": 0.317, "300 K": 0.348, "400 K": 0.387, "500 K": 0.408, "600 K": 0.421}, "vibrational_entropy_at_300_k_j_per_k_and_mole_of_atoms": 19.9, "zero_point_energy_mev_per_atom": 66.3}, "vibrations": {"method": "Our sums over the same harmonic r²SCAN+rVV10 modes and Allen–Feldman diffusivities of our DFT code, with the cells pooled. A participation ratio is 1 where all atoms share a mode's energy equally.", "known_error": "They weren't checked against measurements. In four cells of various glasses, VASP's wavenumbers agreed within about 5 cm⁻¹ (root mean square). So small a cell describes the lowest band poorly, and overstates a localised mode's participation ratio.", "columns": ["per cent of the modes", "their mean diffusivity in mm²/s", "per cent of the conductivity at 300 K", "their mean participation ratio at Γ", "per cent of the infrared intensity at Γ, by the Born charges of every cell"], "by_wavenumber_per_cm": {"0 to 50": [1.4, 0.945, 4.6, 0.16, 0.1], "50 to 100": [7.1, 0.512, 13.1, 0.23, 0.9], "100 to 150": [9.8, 0.421, 14.4, 0.27, 1.9], "150 to 200": [9.1, 0.404, 12.5, 0.34, 3.7], "200 to 250": [8.8, 0.336, 9.7, 0.39, 8.1], "250 to 300": [8.5, 0.315, 8.4, 0.41, 12.6], "300 to 350": [7.5, 0.316, 7.1, 0.39, 17.0], "350 to 400": [7.4, 0.331, 6.9, 0.37, 14.6], "400 to 450": [7.5, 0.323, 6.3, 0.36, 12.9], "450 to 500": [7.3, 0.3, 5.2, 0.34, 9.5], "500 to 550": [6.8, 0.278, 4.2, 0.32, 7.5], "550 to 600": [5.3, 0.281, 3.0, 0.3, 4.0], "600 to 650": [3.8, 0.249, 1.7, 0.27, 2.3], "650 to 700": [3.5, 0.249, 1.4, 0.25, 1.3], "700 to 750": [3.2, 0.218, 1.0, 0.21, 1.6], "750 to 800": [2.2, 0.126, 0.4, 0.12, 1.0], "800 to 850": [0.8, 0.095, 0.1, 0.05, 0.9]}}, "dielectric_response": {"method": "Perturbation theory in r²SCAN+rVV10 by our DFT code, on a shifted 2×2×2 mesh, with the ions' part from the harmonic modes at Γ. One soft mode can dominate that part in a cell, so these are medians over every cell.", "known_error": "These weren't themselves checked against measurements. In 356 oxide cells both constants were a median 2% above those of a method in VASP, whose static constant erred by about 25% against measured oxides. That one was 1.6 to 1.8 times too high for five of nine films with much La or Zr, and only 0.4 to 0.6 of the four highest measured constants, those of Nb₂O₅, SrTa₂O₆, LaLuO₃ and a bismuth borate.", "electronic_dielectric_constant": 4.46, "static_dielectric_constant": 21.9, "mean_born_charges_e": {"Hf": 5.0, "O": -2.53, "Y": 3.96, "Zr": 5.05}}, "notes_on_the_results": {"remarks": ["3 of the 6 melts showed Bragg peaks at first, and ended amorphous only when cooled again, faster."]}, "run_times": ["r²SCAN+rVV10 relaxation, perturbation theory with a field and Allen–Feldman sums in our DFT code, 6 runs (99 atoms): 609 to 756 s each on 16 vCPUs (AMD EPYC)."]}